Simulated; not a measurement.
{"formula": "RbTlZrBr6", "space_group": "P-31c", "property": "relaxed structure and formation energy", "method": {"name": "r²SCAN+rVV10", "program": "our DFT code"}, "notes": ["A learned potential took the relaxation's first steps, and DFT finished it. No distortion of lower symmetry was looked for, except any that an order of spins or orbitals brings, so the crystal may be unstable against one.", "The values with spin–orbit coupling rest on a further run, with no atom moved. All the others leave it out. In our tests on six compounds, our DFT code and VASP differed by 0.01 eV per atom on average in the coupling's effect on the formation energy.", "The hull is built from a list of measured and predicted phases of these elements, in the same method. Most of those were relaxed by a learned potential and then loosely by DFT, which in a few left the potential's cell as it was.", "In our tests the cohesive energies of 22 transition metals missed by 0.4 eV per atom on average, and a compound carries its elements' errors in proportion.", "Without spin–orbit coupling, which lowers free atoms of Tl, Pb, Bi and Po, the cohesive energy is too high.", "Our list of phases has no other structure of this formula, so none was compared.", "The gap of a halide in r²SCAN+rVV10 is typically 25 to 35% too narrow, by our tests.", "With spin–orbit coupling a gap in r²SCAN+rVV10 is usually too narrow, so it needn't be nearer the real one than the gap without."], "values": {"formation_energy_eV_per_atom": -1.54, "energy_above_hull_meV_per_atom": 72, "cohesive_energy_eV_per_atom": 3.55, "band_gap_eV": 3.07, "gap_is_direct": false, "least_direct_gap_eV": 3.09, "density_g_per_cm3": 4.19, "volume_Å3_per_atom": 37.92, "magnetic_order": "none", "formation_energy_with_spin_orbit_eV_per_atom": -1.518, "band_gap_with_spin_orbit_eV": 2.96, "least_direct_gap_with_spin_orbit_eV": 3.0, "dimensions_of_bonding": 3, "is_polar": false, "nearest_neighbours_Å": {"Zr–Br": 2.63, "Tl–Br": 3.28, "Rb–Br": 3.37}, "neighbours": {"Rb": "6 Br at 3.37 Å [RbBr₆ octahedron, angles 81 to 99°]", "Tl": "6 Br at 3.28 Å", "Zr": "6 Br at 2.63 Å [ZrBr₆ octahedron]", "Br": "1 Zr at 2.63 Å, 1 Tl at 3.28 Å and 1 Rb at 3.37 Å"}, "lowest_mixture_of_other_formulas": [{"formula": "Rb2ZrBr6", "space_group": "Fm-3m", "share_of_atoms": 0.5, "formation_energy_eV_per_atom": -1.861, "structure_is_by_analogy": true}, {"formula": "Tl2ZrBr6", "space_group": "P2_1/c", "share_of_atoms": 0.5, "formation_energy_eV_per_atom": -1.362, "structure_is_from": "Alexandria"}], "energy_above_that_mixture_meV_per_atom": 72}, "structure": {"cell": {"a": 7.951, "c": 12.469}, "sites": [["Rb", "2b", 0, 0, 0], ["Tl", "2c", "1/3", "2/3", 0.25], ["Zr", "2d", "2/3", "1/3", 0.25], ["Br", "12i", 0.0602, 0.3993, 0.6278]], "relaxed_in": "r²SCAN+rVV10", "before_relaxation": {"source": "a calculated one from the Alexandria database", "space_group": "P-31c", "cell": {"a": 8.015, "c": 13.688}, "sites": [["Rb", "2b", 0, 0, 0], ["Tl", "2c", "1/3", "2/3", 0.25], ["Zr", "2d", "2/3", "1/3", 0.25], ["Br", "12i", 0.0611, 0.3988, 0.6372]]}}, "notes_on_the_results": {"notes": ["Through its 6 Br, Tl shares edges with 3 Zr. Through its 6 Br, Zr shares edges with 3 Tl. That count leaves out Rb.", "The formation energy is relative to bcc Rb, hcp Tl, ω-Zr (lower in r²SCAN+rVV10 than its usual form) and solid Br₂.", "No moments survive from a start with parallel spins.", "The band gap is indirect, from a point near k = (0.38, −0.19, 0.21) to Γ. The least direct gap lies at a point near k = (0.37, −0.19, 0.15). Here k is in the reciprocal axes of the conventional cell."], "on_the_method": {"known_error": "On compounds with a large volume per atom in our tests, it missed measured formation enthalpies by 0.06 eV per atom and volumes by 1.7% on average. Its competing phases and elements may have used any of our builds. Put on one zero, their energies agreed within 0.13 meV per atom in nine of ten, but about one magnetic run in fifty ended in another state."}}, "run_times": {"relaxation_and_ground_state": ["The learned potential PET-MAD, first guess at the structure, which DFT may not use (18 atoms): 15 s on 4 vCPUs (AMD EPYC).", "Our DFT code, r²SCAN+rVV10 single point, 2 runs (18 atoms): 11 s (12 k-points) and 55 s (18 k-points, spin-polarised) on 4 vCPUs (Intel Xeon).", "Our DFT code, r²SCAN+rVV10 relaxation, 2 runs (18 atoms): 12 s (75 k-points, 2 steps) and 16 s (18 k-points, 6 steps) on 16 vCPUs (Intel Xeon).", "Our DFT code, r²SCAN+rVV10 single point with band energies, 3 runs (18 atoms, 18 k-points): from 7 s (bands at 22 k-points) to 13 s (bands at 26 k-points) on 16 vCPUs (Intel Xeon), summing to 33 s.", "Our DFT code, r²SCAN+rVV10+SOC single point with band energies, 2 runs (18 atoms, 12 k-points): 22 s (bands at 12 k-points) and 26 s (with a search for the band edges over many further k-points) on 16 vCPUs (Intel Xeon).", "Together these used 34 vCPU-minutes."]}}